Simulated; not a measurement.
{"formula": "Y6TeO12", "space_group": "R-3", "property": "point defect", "of": {"defect": "Zr on Y's site"}, "method": {"name": "r²SCAN supercell at one k-point, searched from several starting structures in PBEsol, corrected for its size, and set against HSE06's band edges", "program": "VASP 6.6.1, with our DFT code for the band edges and the permittivity, and pydefect 0.10.1 for the correction", "known_error": "Twenty donors' levels were 0.15 eV from measured ones on average, but the seven deeper than 0.1 eV were 0.4 off and the worst 1.4; formation energies were 0.5 eV off for Schottky and Frenkel pairs, nearly all in halides, and a like calculation of neutral oxygen vacancies was 0.8 eV off."}, "notes": ["Charges from +1 to −1 were calculated, in a supercell of 76 atoms whose images lie 9.8 Å apart. There, at one mean-value k-point, away from Γ, VASP relaxed eleven defect structures with PBEsol, and then, with r²SCAN, the best at each charge that the defect held. A relaxation stops, often at its first step in the second functional, once it is predicted to gain under 4 meV more in the first or 8 meV in the second, and that gain is counted. One that runs out of steps may have up to 50 meV left. The size correction (after Kumagai and Oba) uses a static permittivity of 13.5 to 14.3 by axis.", "Only the nearest neighbours are listed, so longer bonds may be left out.", "The remaining notes are on the crystal's structure and ground state.", "The gap in r²SCAN is typically 20 to 30% too narrow, by our tests."], "caution": "Some of these results are doubtful; see the notes after them.", "values": {"stable_charges": null, "transition_levels": null, "formation_energy_with_fermi_level_at_valence_band_top_eV": null, "formation_energy_with_fermi_level_in_mid_gap_eV": null}, "structure": {"cell": {"a": 9.784, "c": 9.333}, "sites": [["Y", "18f", 0.0415, 0.2532, 0.6441], ["Te", "3a", 0, 0, 0], ["O", "18f", 0.0318, 0.2241, 0.4011], ["O", "18f", 0.0408, 0.185, 0.8888]], "relaxed_in": "r²SCAN", "starting_structure": "a calculated one from the Materials Project"}, "ground_state": {"method": "r²SCAN", "program": "our DFT code", "energy_above_hull_meV_per_atom": 0, "magnetic_order": "none"}, "notes_on_the_results": {"notes": ["The band edges are HSE06's, by our DFT code, 4.7 eV apart. Aligned by the mean electrostatic potential, HSE06's valence-band top lies 0.77 eV below r²SCAN's, and its conduction-band bottom 0.33 eV above r²SCAN's, whose gap is 3.64 eV with the supercell's settings. These values leave out spin–orbit coupling, which hardly changes the ground state's gap. Unless it is said below, a deep level stays put while those edges move, so its depth changes by that edge's shift.", "The defect's levels aren't settled, since at a charge of −1 a run didn't finish or didn't settle.", "The study goes on without counting those runs of the defect, so none of the numbers below is settled. As the Fermi level rises through the gap, the defect's charge goes from +1 to −1. (+1/−1) lies 3.39 eV above the valence-band top and 1.36 eV below the conduction-band bottom. It takes more than one electron at once (negative U), and there the charge 0 lies 0.38 eV higher. A missing state could only deepen the donor level.", "At a charge of +1, it has 7 O at 2.06 to 2.66 Å, where Y had 7 O at 2.19 to 2.66 Å. At a charge of −1, it has 7 O at 2.03 to 2.76 Å, where Y had 7 O at 2.19 to 2.66 Å.", "Formation energy, not settled: −0.04 eV with the Fermi level in mid-gap (−2.41 eV at the valence-band top and −0.39 eV at the conduction-band bottom), under the conditions of growth that favour the defect most, with chemical potentials, counted from the elements at 0 K, of −7.70 eV for Zr and −7.21 eV for Y, in equilibrium with elemental Te, solid Y₂TeO₆ from the Materials Project and solid Y₂Zr₄O₁₁ from our own calculations. Where the energy is below zero, the defect would form until it had moved the Fermi level.", "At a charge of −1 the defect can capture a hole from the valence-band top, which frees 3.00 eV. Its luminescence isn't settled, since its levels aren't, so these numbers are only for information. The atoms then move, by 2.4 amu^½ Å in mass-weighted distance, and give 1.14 eV to phonons, so the emission peaks at 1.86 eV. Of that relaxation, 0.30 eV is the correction for the cell's size, mostly for the ions' polarisation beyond it. The motion and its forces are only those within the cell. By the forces that set off that motion, the phonons' mean energy is 60 meV, and so the Huang–Rhys factor is 19. That makes the band 0.62 eV wide at half its height in the cold, and 0.68 eV at 300 K. The two states' parabolas cross 0.76 eV up, which is the classical barrier to capture without light. Any error in HSE06's gap passes into these energies. This capture is at the level (0/−1), 3.00 eV above the valence-band top and 1.75 eV below the conduction-band bottom. That isn't among the levels above, since the state at a charge of 0 misses being stable by 0.38 eV where it comes nearest. In that state, with one unpaired electron and 77% of the atoms' spin on one Te and four O, it has 7 O at 2.07 to 2.72 Å, where Y had 7 O at 2.19 to 2.66 Å.", "At a charge of −1 at least one starting structure didn't settle, or rearranged the whole cell, and is left out. Where Zr has a partly filled d or f shell, its levels are less sure, since r²SCAN misplaces such a shell."]}, "run_times": {"this_property": ["Our DFT code, r²SCAN single point (19 atoms, 54 k-points): 10 s on 4 vCPUs (AMD EPYC).", "Our DFT code, HSE06 single point with band energies (19 atoms, 3×3×3 k-mesh, bands at 1 k-point): 40 s on 16 vCPUs (AMD EPYC).", "Our DFT code, r²SCAN single point with band energies (19 atoms, 100 k-points, bands at 4 k-points): 16 s on 4 vCPUs (AMD EPYC).", "Our DFT code, r²SCAN DFPT Γ-point phonons, permittivity and Born charges with their ground state (19 atoms, 54 k-points, further k-points of its own for the field's response): 41 s on 16 vCPUs (AMD EPYC).", "pydefect, finite-size charge corrections, 10 runs: 2 to 3 s each on 4 vCPUs (AMD EPYC), summing to 26 s.", "Its runs, timed or not, include those on the perfect crystal, and any on an element, but not those behind its hull of competing phases."]}}